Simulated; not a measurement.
{"formula": "C10H8N4O6V", "space_group": "P2_1", "property": "relaxed structure and formation energy", "method": {"name": "r²SCAN+rVV10", "program": "dft", "known_error": "On molecular and organic crystals with hydrogen in our tests, none with a Hubbard U, it put 14 formation energies 0.1 eV per atom below their measured enthalpies, and made volumes 5% too small, on average. Its competing phases and elements may have used any of our builds. Put on one zero, their energies agreed within 0.13 meV per atom in nine of ten, but about one magnetic run in fifty ended in another state."}, "notes": ["The hull is built from a list of measured and predicted phases of these elements, in the same method. Most of those were relaxed by a learned potential and then loosely by DFT, which in a few left the potential's cell as it was.", "In our tests the cohesive energies of 22 transition metals missed by 0.4 eV per atom on average, and a compound carries its elements' errors in proportion.", "The formation energy leaves out zero-point energy, which matters with so much hydrogen.", "The cohesive energy is relative to free atoms, and not to free molecules.", "An organic compound can lie far above the hull and still keep, since its bonds change only over high barriers.", "The groups are judged by their atoms' distances, and leave out bonds to metals.", "A label such as C1 counts that element's sites, in the structure's order.", "The formation energy is relative to bcc V, graphite, O₂ molecules, N₂ molecules and H₂ molecules.", "Our list of phases has no other structure of this formula, so none was compared.", "Without a U, the gap in r²SCAN+rVV10 of a compound with moments on an open d shell can be several times too narrow.", "r²SCAN+rVV10 can choose the wrong magnetic order, or give one to a crystal that really has none."], "caution": "Some of these results are doubtful; see the notes after them.", "structure": {"cell": {"a": 5.805, "b": 12.875, "c": 8.29, "beta": 105.64}, "sites": [["V", "2a", 0.0149, 0.0018, 0.3815], ["C", "2a", 0.117, 0.2122, 0.9024], ["C", "2a", 0.1414, 0.2954, 0.8016], ["C", "2a", 0.1633, 0.8786, 0.123], ["C", "2a", 0.185, 0.795, 0.0235], ["C", "2a", 0.3117, 0.9745, 0.1415], ["C", "2a", 0.336, 0.469, 0.2408], ["C", "2a", 0.3805, 0.1109, 0.6107], ["C", "2a", 0.3557, 0.8295, 0.581], ["C", "2a", 0.4339, 0.3001, 0.3019], ["C", "2a", 0.4566, 1.0002, 0.6427], ["O", "2a", 0.1968, 0.4518, 0.5564], ["O", "2a", 0.1624, 0.122, 0.5178], ["O", "2a", 0.1915, 0.5995, 0.788], ["O", "2a", 0.2768, 0.038, 0.2493], ["O", "2a", 0.4516, 0.9862, 0.0522], ["O", "2a", 0.4835, 0.6817, 0.3271], ["N", "2a", 0.002, 0.878, 0.2123], ["N", "2a", 0.0474, 0.7113, 0.0122], ["N", "2a", 0.2811, 0.3694, 0.2126], ["N", "2a", 0.3037, 0.93, 0.5545], ["H", "2a", 0.1143, 0.6328, 0.8698], ["H", "2a", 0.2334, 0.145, 0.9144], ["H", "2a", 0.2715, 0.2949, 0.7294], ["H", "2a", 0.2151, 0.5271, 0.1694], ["H", "2a", 0.2307, 0.7728, 0.5106], ["H", "2a", 0.3389, 0.5625, 0.855], ["H", "2a", 0.317, 0.7963, 0.9526], ["H", "2a", 0.3901, 0.2183, 0.2806]], "relaxed_in": "r²SCAN+rVV10", "before_relaxation": {"source": "a measured one from the Crystallography Open Database", "space_group": "P2_1", "cell": {"a": 5.965, "b": 13.023, "c": 8.514, "beta": 105.38}, "sites": [["V", "2a", 0.0339, 0, 0.384], ["C", "2a", 0.0977, 0.2156, 0.9057], ["C", "2a", 0.1185, 0.2948, 0.8018], ["C", "2a", 0.1724, 0.8806, 0.1239], ["C", "2a", 0.1901, 0.8008, 0.022], ["C", "2a", 0.3179, 0.9766, 0.1463], ["C", "2a", 0.3459, 0.4694, 0.239], ["C", "2a", 0.3757, 0.1082, 0.618], ["C", "2a", 0.379, 0.8305, 0.5741], ["C", "2a", 0.4213, 0.3032, 0.3078], ["C", "2a", 0.4564, 0.9983, 0.6449], ["O", "2a", 0.1674, 0.4509, 0.5499], ["O", "2a", 0.1701, 0.119, 0.5211], ["O", "2a", 0.1771, 0.5943, 0.7823], ["O", "2a", 0.2851, 0.0376, 0.253], ["O", "2a", 0.4546, 0.9887, 0.0602], ["O", "2a", 0.4991, 0.6777, 0.313], ["N", "2a", 0.0182, 0.877, 0.2137], ["N", "2a", 0.0572, 0.7177, 0.0072], ["N", "2a", 0.2832, 0.3711, 0.2146], ["N", "2a", 0.3184, 0.929, 0.552], ["H", "2a", 0.123, 0.6237, 0.847], ["H", "2a", 0.1954, 0.159, 0.9148], ["H", "2a", 0.2286, 0.2905, 0.7425], ["H", "2a", 0.2535, 0.5197, 0.1758], ["H", "2a", 0.2875, 0.7802, 0.5104], ["H", "2a", 0.29, 0.5607, 0.841], ["H", "2a", 0.2987, 0.8052, 0.9616], ["H", "2a", 0.383, 0.234, 0.2935]]}}, "values": {"formation_energy_eV_per_atom": -0.534, "energy_above_hull_meV_per_atom": 219, "cohesive_energy_eV_per_atom": 5.26, "band_gap_eV": 1.41, "gap_is_direct": false, "least_direct_gap_eV": 1.68, "density_g_per_cm3": 1.84, "volume_Å3_per_atom": 10.29, "magnetic_order": "ferromagnetic", "kind_of_order_is_decided_in_this_method": false, "net_moment_μB_per_formula_unit": 1.0, "covalent_groups_of_non_metals_per_formula_unit": {"C5H3N2O2": 2, "H2O": 1}, "dimensions_of_bonding": 0, "is_polar": true, "nearest_neighbours_Å": {"O–H": 1.0, "C–H": 1.08, "C–O": 1.23, "C–N": 1.33, "V–O": 1.59}, "neighbours": {"V": "4 O (1 at 1.59 and 3 at 1.97 to 2.15 Å) and 2 N at 2.10 and 2.11 Å [VO₄N₂ octahedron, uneven bonds, angles 74 to 113°]", "C1, C2, C4, C6, C8 and C9": "1 H at 1.08 to 1.09 Å, 1 N at 1.33 to 1.34 Å and 1 C at 1.38 to 1.39 Å (N–C–C 120 to 122°)", "C3 and C10": "1 N at 1.34 Å and 2 C at 1.38 to 1.49 Å", "C5 and C7": "2 O at 1.23 to 1.30 Å (126° apart) and 1 C at 1.49 Å", "O1": "1 V at 1.59 Å", "O2 and O4": "1 C at 1.27 to 1.30 Å and 1 V at 1.97 to 2.15 Å (C–O–V 117 to 119°)", "O3": "2 H at 1.00 and 1.01 Å (107° apart) and 1 V at 2.02 Å", "O5 and O6": "1 C at 1.23 to 1.25 Å", "N1 and N4": "2 C at 1.33 to 1.34 Å (118 to 119° apart) and 1 V at 2.10 to 2.11 Å", "N2 and N3": "2 C at 1.33 Å (117° apart)", "H1": "1 O at 1.00 Å, facing 1 N at 1.68 Å (O–H···N 164°)", "H2, H3, H4, H5, H7 and H8": "1 C at 1.08 to 1.09 Å", "H6": "1 O at 1.01 Å, facing 1 O at 1.59 Å (O–H···O 170°)"}, "lowest_mixture_of_other_formulas": [{"formula": "NH4HCO3", "space_group": "Pccn", "share_of_atoms": 0.374, "formation_energy_eV_per_atom": -0.965, "structure_is_from": "the Materials Project"}, {"formula": "C", "share_of_atoms": 0.294}, {"formula": "NH4CH2O2N", "space_group": "Ibam", "share_of_atoms": 0.142, "formation_energy_eV_per_atom": -0.731, "structure_is_from": "the Materials Project"}, {"formula": "V3O5(OH)", "space_group": "P2_1/c", "share_of_atoms": 0.115, "formation_energy_eV_per_atom": -2.485, "structure_is_by_analogy": true}, {"formula": "N2", "space_group": "P4_2/mnm", "share_of_atoms": 0.075, "formation_energy_eV_per_atom": -0.047, "structure_is_from": "the Materials Project"}], "energy_above_that_mixture_meV_per_atom": 219}, "measured": ["Measured at an unlisted temperature: a = 5.965 Å, b = 13.023 Å, c = 8.514 Å and β = 105.38° (Inorganic chemistry, 2014; COD 4340457). The relaxed volume is 6.4% smaller. In the measured cell, the relaxed fractional coordinates put every atom but H within 0.18 Å of its measured place, and every H within 0.36 Å. A measured place of H is often rough, above all where it was found with X-rays, which hardly see H and put it too near the atom that it is bonded to."], "notes_on_the_results": {"notes": ["DFT reaches this structure both by itself and after a learned potential has taken the relaxation's first steps. No distortion of lower symmetry was looked for, except any that an order of spins or orbitals brings, so the crystal may be unstable against one.", "The lowest orders that were compared lie within 1 meV per magnetic atom of each other, so in this method the crystal would order only below about 10 K, if at all, unless other pairs of spins couple more strongly.", "Its volume ends 6% smaller than in the measured structure from which it began. The calculation leaves out thermal and zero-point expansion.", "The strongest bonds, judged by their lengths, form separate VC₁₀O₆N₄H₈ groups, and the shortest contact between those is O–H at 1.59 Å. Between atoms other than H it is O–O at 2.59 Å.", "The magnetic order is undecided, since the lowest states are too close to rank with confidence.", "The band gap runs from the top of the valence bands at the zone-boundary point k = (0.5, 0, −0.5) in the majority spin to the bottom of the conduction bands at the zone-boundary point k = (0.5, 0, −0.5) in the other. The least direct gap within one spin lies at the zone-boundary point k = (0.5, 0, 0). Here k is in the reciprocal axes of the conventional cell."]}, "run_times": {"relaxation_and_ground_state": ["The learned potential PET-OMat, first guess at the structure, which DFT may not use (58 atoms): 39 s on 4 vCPUs (AMD EPYC).", "r²SCAN+rVV10 single point, 20 runs: from 10 s (58 atoms, 12 k-points, light settings) to 46 s (116 atoms, 8 k-points, spin-polarised, light settings) on 16 vCPUs, summing to 9.1 min.", "r²SCAN+rVV10 relaxation, 5 runs (58 atoms, spin-polarised): from 45 s (20 k-points, 2 steps) to 2.9 min (90 k-points, 2 steps) on 16 vCPUs (Intel Xeon), summing to 9.1 min.", "r²SCAN+rVV10 single point with band energies, 2 runs (58 atoms, 90 k-points, spin-polarised): 2.6 min (bands at 76 k-points) and 3.4 min (bands at 32 k-points) on 16 vCPUs (Intel Xeon).", "Together these used 6.5 vCPU-hours."]}}